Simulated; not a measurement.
{"property": "core-level binding energies and their shifts (XPS)", "surface": "bare Co(0001)", "species": "W(CO)6 (hexacarbonyltungsten), adsorbed whole. 3 of its C are each bonded to 2 Co of the surface; its W is bonded to 2 Co of the surface; 3 of its O are each bonded to 1 Co of the surface.", "structure_from": "r²SCAN+rVV10 in our DFT code relaxed it, after a search with a learned potential. It's the lowest structure found in which the adsorbate stays whole, but the search also met a lower product of a reaction. In that functional it lies at -2.64 eV from the clean slab and the free adsorbate.", "series": ["Core levels after adsorption of the metal carbonyls on bare Co(0001), changing the metal", "Core levels after adsorption of compounds of W on bare Co(0001), changing the ligands", "Core levels after adsorption of W(CO)6 on the close-packed faces of bare metals, changing the metal", "Core levels after adsorption of W(CO)6 on the metals, nitrides and oxides that meet in selective deposition, changing the surface"], "slab": "The slab was cut from the bulk crystal, with 4 atomic layers. The lowest 2 are held at the bulk's places. Here its cell has 64 Co, W, 6 C and 6 O in all, on 0.84 nm², which makes 1.19 of the added species per nm².", "definition": "A binding energy is the energy that takes one electron out of that atom's core shell, with the other electrons relaxed and the nuclei held, as in the main line of an X-ray photoelectron spectrum (XPS). It counts from the Fermi level. For a shift from a gas, the clean face's work function is added. A shift is this line less the other, so that a positive one is a higher binding energy. Its initial-state part is the change in the depth of the shell's Kohn–Sham level without a hole, and its final-state part is the rest, which is negative where the hole is better screened. Satellites, multiplets and vibrations are left out.", "method": "Plane-wave PAW DFT in VASP 6.6.1, in r²SCAN, RPBE and PBEsol, all on that one structure, with a cutoff of 450 eV, real-space projectors, Gaussian smearing of 0.15 eV, a shifted 3×3 mesh, and the Coulomb kernel cut off across the vacuum. The PAW files are Co, W_sv_GW, C and O. Each energy is the difference of two self-consistent total energies, with and without the hole (ΔSCF). The hole is spherical and has no spin, and the rest of the core is frozen. The runs are spin-polarised, with a free moment. The electron goes to the Fermi level. Our own classical correction, for a charge and its mirror image with the calculated dipole, takes out the repulsion of the hole's periodic images. Charges are Bader's, from critic2, and count the hole's own. They're only a rough guide to a shift, since a hole makes its atom's basin swell, and the border between two atoms of one element moves easily. So a species' gain of Bader electrons overstates what the hole draws from the slab, most of all where its atom is bonded to the surface. A bond here is a distance within about 0.4 Å of the sum of two covalent radii.", "scale": "The calculation gives only differences, so each functional is made to match one measured line of each element, which no shift depends on: W 4f7/2 at 31.4 eV from the Fermi level in tungsten (as given by the X-Ray Data Booklet); O 1s at 539.9 eV in H2O gas (as given by Ozaki et al., 2016); C 1s at 290.84 eV in CH4 gas (as given by Wang and Chong, 2025); Co 2p3/2 at 778.06 eV from the Fermi level in CoTe₂ (as given by Shelke et al., 2025).", "known_errors": "Our lab check was on faces of metals, clean and with atoms or small molecules. r²SCAN missed 19 measured shifts of the substrate's own top atoms by 0.07 eV on average, or 20% of their mean size (RPBE by 0.06 eV and PBEsol by 0.06 eV), and by 0.1 at most, and had the right sign in 15 of the 15 of 0.2 eV or more. It missed 34 binding energies by 0.20 eV on average, or 0.05% (RPBE by 0.26 eV and PBEsol by 0.27 eV), and by 0.7 at most. In a change of those from one species or surface to another it missed by 0.29 eV, or 23% of the changes' mean size. That met our own marks. It had no case like this one, with such a species on this sort of substrate, so these values' errors may be larger. A transition metal's own line in a compound is less sure: r²SCAN missed 6 measured shifts of Ti, Cr, Fe and Co between gases by 0.45 eV on average, or 18% (HSE06 by 0.30 eV). The scale of W and Co is set in a metallic crystal, and carries over to other materials less well. On such scales r²SCAN's binding energies of gases were off from measurements by -0.1 to +0.1 eV for Sn, -1.2 to -0.3 eV for Ti, -1.1 to -0.3 eV for Cr, +0.3 to +0.4 eV for Fe and +0.2 to +0.9 eV for Co (at most 0.3%), and no other element was tested. A distance between such a line and another element's has that error too, and shifts between like compounds should be surer. On the molecules by which we chose the PAW files, r²SCAN's shifts differed on average from those of all-electron PySCF, whose whole core relaxes, by 0.07 eV for W (1%; 4 molecules; 0.03 eV in the final-state part alone), 0.03 eV for O (2%; 8 molecules; 0.05 eV in the final-state part alone), 0.05 eV for C (1%; 10 molecules; 0.03 eV in the final-state part alone) and 0.04 eV for Co (5%; 2 molecules; 0.17 eV in the final-state part alone). In tests on Al, Cu or Ru, a line moved by 0.02 eV on average and 0.07 at most with the holes twice as far apart, at the same coverage (6 holes, in PBEsol); by 0.01 eV on average and 0.02 at most with a finer k-mesh (6 holes, in PBEsol); by 0.04 eV on average and 0.14 at most with a cutoff of 600 eV and exact projectors (6 holes, in r²SCAN). At the top of a tall species the holes' distance moved one by 0.11 eV. No thicker slab of a metal was tested. No shift of a surface species from a free molecule was checked against measurements, and such a one also has the error of the face's vacuum level. The lines are for this coverage, and include the field of the species in the other cells. In three PBEsol tests outside metals, a quarter of the coverage moved a line by 0.14 to 0.37 eV, or 14 to 27% of the species' change to the vacuum level. A line also depends on its structure: bonds 0.02 Å shorter moved one molecule's Hf 4f by 0.22 eV.", "substrate": {"about": "Its own lines are of a hole in a supercell of 36 atoms of the bulk crystal, at the slab's calculated lattice. The scales' crystals have lattices of their own, so even a pure metal's line can differ a little from the one that sets its scale.", "binding_energy_eV": {"Co 2p3/2": {"r²SCAN": 778.42, "RPBE": 778.29, "PBEsol": 778.35}}, "clean_face's_work_function_eV": {"r²SCAN": 5.01, "RPBE": 4.78, "PBEsol": 5.1}, "work_function_with_the_species_in_r²SCAN_eV": 5.4}, "lines": [{"line": "W 4f7/2", "atom": "W1", "which_is": "W in W(CO)6, bonded to 6 C, and to 2 Co of the surface", "atoms_like_it_with_itself": 1, "bond_lengths_ang": {"C": [2.01, 2.01, 2.01, 2.24, 2.27, 2.28], "surface Co": [2.72, 2.72]}, "height_over_the_clean_face's_outermost_heavy_atom_ang": 2.4, "binding_energy_eV": {"r²SCAN": 31.11, "RPBE": 31.16, "PBEsol": 31.13}, "in_r²SCAN": {"bader_charge_without_and_with_the_hole_e": [1.44, 1.1], "species'_gain_of_bader_electrons_with_the_hole": 0.97, "correction_for_the_hole's_images_already_included_eV": -0.01}}, {"line": "O 1s", "atom": "O2", "which_is": "O in W(CO)6, bonded to C, and to Co of the surface", "atoms_like_it_with_itself": 3, "bond_lengths_ang": {"C": [1.21], "surface Co": [2.18]}, "height_over_the_clean_face's_outermost_heavy_atom_ang": 2.2, "binding_energy_eV": {"r²SCAN": 531.28, "RPBE": 531.27, "PBEsol": 531.39}, "in_r²SCAN": {"bader_charge_without_and_with_the_hole_e": [-1.16, -0.77], "species'_gain_of_bader_electrons_with_the_hole": 0.9, "correction_for_the_hole's_images_already_included_eV": 0.0}}, {"line": "C 1s", "atom": "C3", "which_is": "C in W(CO)6, bonded to O and W, and to 2 Co of the surface", "atoms_like_it_with_itself": 3, "bond_lengths_ang": {"O": [1.2], "W": [2.27], "surface Co": [1.83, 2.31]}, "height_over_the_clean_face's_outermost_heavy_atom_ang": 1.7, "binding_energy_eV": {"r²SCAN": 285.59, "RPBE": 285.54, "PBEsol": 285.74}, "in_r²SCAN": {"bader_charge_without_and_with_the_hole_e": [0.54, -0.16], "species'_gain_of_bader_electrons_with_the_hole": 1.08, "correction_for_the_hole's_images_already_included_eV": 0.0}}, {"line": "O 1s", "atom": "O4", "which_is": "O in W(CO)6, bonded to C", "atoms_like_it_with_itself": 3, "bond_lengths_ang": {"C": [1.14]}, "height_over_the_clean_face's_outermost_heavy_atom_ang": 4.3, "doubt": "The hole draws much of an electron from the slab, although it lies over 4 Å above the surface. That state may be weak in a spectrum, whose main line would then lie higher.", "binding_energy_eV": {"r²SCAN": 532.31, "RPBE": 532.26, "PBEsol": 532.33}, "in_r²SCAN": {"bader_charge_without_and_with_the_hole_e": [-1.12, -0.72], "species'_gain_of_bader_electrons_with_the_hole": 0.87, "correction_for_the_hole's_images_already_included_eV": -0.04}}, {"line": "C 1s", "atom": "C5", "which_is": "C in W(CO)6, bonded to O and W", "atoms_like_it_with_itself": 3, "bond_lengths_ang": {"O": [1.14], "W": [2.01]}, "height_over_the_clean_face's_outermost_heavy_atom_ang": 3.6, "binding_energy_eV": {"r²SCAN": 285.73, "RPBE": 285.57, "PBEsol": 285.78}, "in_r²SCAN": {"bader_charge_without_and_with_the_hole_e": [0.88, 0.22], "species'_gain_of_bader_electrons_with_the_hole": 0.91, "correction_for_the_hole's_images_already_included_eV": -0.01}}, {"line": "Co 2p3/2", "atom": "Co6", "which_is": "surface Co bonded to 9 Co, and to C and W of the species", "atoms_like_it_with_itself": 2, "bond_lengths_ang": {"Co": "2.44 to 2.51", "species C": [1.83], "species W": [2.72]}, "height_over_the_clean_face's_outermost_heavy_atom_ang": 0.1, "doubt": "The atom has a moment, so its measured line is split by the hole's spin, and this is only about the mean of those parts.", "binding_energy_eV": {"r²SCAN": 778.49, "RPBE": 778.41, "PBEsol": 778.45}, "shifts": [{"from": "the substrate's own line", "eV": {"r²SCAN": 0.08, "RPBE": 0.11, "PBEsol": 0.1}, "initial-state_part_in_r²SCAN_eV": -0.12, "final-state_part_in_r²SCAN_eV": 0.2}], "in_r²SCAN": {"bader_charge_without_and_with_the_hole_e": [-0.01, -0.08], "moment_without_and_with_the_hole_muB": [1.31, 0.25], "correction_for_the_hole's_images_already_included_eV": 0.0}}, {"line": "Co 2p3/2", "atom": "Co7", "which_is": "surface Co bonded to 9 Co, and to O and C of the species", "atoms_like_it_with_itself": 3, "bond_lengths_ang": {"Co": "2.43 to 2.52", "species O": [2.22], "species C": [2.32]}, "height_over_the_clean_face's_outermost_heavy_atom_ang": 0.1, "doubt": "The atom has a moment, so its measured line is split by the hole's spin, and this is only about the mean of those parts.", "binding_energy_eV": {"r²SCAN": 778.29, "RPBE": 778.1, "PBEsol": 778.16}, "shifts": [{"from": "the substrate's own line", "eV": {"r²SCAN": -0.13, "RPBE": -0.19, "PBEsol": -0.19}, "initial-state_part_in_r²SCAN_eV": -0.15, "final-state_part_in_r²SCAN_eV": 0.02}], "in_r²SCAN": {"bader_charge_without_and_with_the_hole_e": [0.17, 0.04], "moment_without_and_with_the_hole_muB": [1.83, 0.5], "correction_for_the_hole's_images_already_included_eV": 0.0}}, {"line": "Co 2p3/2", "atom": "Co8", "which_is": "surface Co bonded to 9 Co, and to C of the species", "atoms_like_it_with_itself": 1, "bond_lengths_ang": {"Co": "2.44 to 2.51", "species C": [1.84]}, "height_over_the_clean_face's_outermost_heavy_atom_ang": 0.1, "doubt": "The atom has a moment, so its measured line is split by the hole's spin, and this is only about the mean of those parts.", "binding_energy_eV": {"r²SCAN": 778.48, "RPBE": 778.39, "PBEsol": 778.43}, "shifts": [{"from": "the substrate's own line", "eV": {"r²SCAN": 0.06, "RPBE": 0.1, "PBEsol": 0.08}, "initial-state_part_in_r²SCAN_eV": -0.12, "final-state_part_in_r²SCAN_eV": 0.18}], "in_r²SCAN": {"bader_charge_without_and_with_the_hole_e": [-0.02, -0.08], "moment_without_and_with_the_hole_muB": [1.31, 0.25], "correction_for_the_hole's_images_already_included_eV": 0.0}}], "agreement_of_the_functionals": {"shifts_whose_sign_they_agree_on": 1, "shifts_whose_sign_they_disagree_on": 0, "other_shifts_within_0.1_eV_of_zero_in_one_or_more": 2, "their_mean_span": "0.04 eV, where the shifts are nearly zero"}, "clean_face's_top_atoms'_binding_energies_in_r²SCAN_eV": ["Co bonded to 9 Co, 0.0 Å deep: 778.28", "Co bonded to 12 Co, 1.9 Å deep: 778.47"], "structure": {"about": "In Å, with z along the outward normal. The atoms with lines are numbered, and the rest of the species and the slab's nearest atoms follow.", "cell_ang": [[9.853, 0.0, 0.0], [-4.927, 8.533, 0.0], [0.0, 0.0, 21.0]], "atoms": ["W1 0.00 0.00 0.00", "O2 -2.18 -2.40 -0.19", "C3 -0.52 2.10 -0.68", "O4 0.57 -2.42 1.94", "C5 0.37 -1.54 1.23", "Co6 1.26 -0.73 -2.30", "Co7 3.75 -0.71 -2.30", "Co8 -1.24 -0.71 -2.30", "C -1.54 0.47 1.21", "O -2.41 0.74 1.90", "C -1.51 -1.52 -0.67", "C 1.15 1.11 1.22", "O 1.81 1.73 1.93", "C 2.10 -0.57 -0.68", "O 3.17 -0.70 -0.15", "O -0.93 3.11 -0.16", "Co 0.03 1.45 -2.30", "Co -2.47 -2.87 -2.30", "Co -1.23 3.59 -2.30", "Co 6.17 -0.70 -2.44", "Co 2.48 0.00 -4.28", "Co 4.93 0.00 -4.31", "Co -1.24 -2.12 -4.28", "Co 4.94 -2.84 -2.44", "Co -2.46 1.40 -2.41", "Co 0.04 -2.84 -2.41", "Co 3.70 -2.11 -4.32", "Co 2.48 -2.85 -2.43", "Co 1.23 -2.12 -4.33", "Co 0.01 0.01 -4.30", "Co -2.44 0.01 -4.33", "Co 4.96 1.44 -2.41", "Co 2.47 1.45 -2.41", "Co 1.25 3.56 -2.44", "Co 6.18 -2.14 -4.32", "Co -1.21 2.15 -4.28", "Co 3.70 2.14 -4.33", "Co 1.24 2.13 -4.33", "Co 3.72 3.54 -2.41"]}, "run_times": ["the ground state of a slab in VASP, in PBEsol and then RPBE and then r²SCAN (77 atoms): 6,421 s on 16 vCPUs (Intel Xeon).", "a core hole of a slab in VASP, in PBEsol and then RPBE and then r²SCAN, 8 runs (77 atoms): 4,685 to 8,484 s each on 16 vCPUs (AMD EPYC, Intel Xeon)."]}